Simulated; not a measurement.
{"material": "amorphous SiO₂/largely crystalline HfO₂ with an oxide layer of 75% La and 25% P", "family": "dipole layers between amorphous silica and largely crystalline hafnia", "design": {"dopant": "La", "codopant": "P", "share": 25}, "added_cations_1e14_per_cm2": {"La": 5.44, "P": 1.81}, "method": "Learned potentials made this structure. NEP89 quenched the two films, and PET-MAD relaxed them, and then, with every mass set to 25 u, melted the middle of the stack at 5000 K, held it at 3200 K for 4.5 ps, cooled it to 1400 K in 9 ps and then to 100 K, and relaxed it. r²SCAN at 500 eV (PAW, Γ point, dipole correction) then relaxed it for up to 12 steps, towards 0.12 eV/Å. Atoms tagged 0 stayed where the potentials put them, and those tagged 2 moved as one body. The undoped stacks' and crystalline oxides' values were calculated beforehand in the DFT code, with the same PAW files. A threshold shift is the vacuum step of a blank, which is the same stack with a layer of HfO₂, less this stack's. In trials with P alone, no chain of bonds joined the silica to the hafnia in 3 of 16 cells. The shift of such a cell is that of two separate faces with the oxide between them, and not of a bonded gate stack.", "check_against_measurements": "This method missed its check: for six elements, differences between mean shifts were 0.32 V off, where 0.25 was allowed and predicting no change gives 0.44. That supports a large change's direction, and not its size. The other quantities are unchecked. No measured shift was compared for P.", "limits": "There is no silicon channel, gate metal or fixed charge, and the layer was put at the interface by hand. The potentials have no explicit long-range electrostatics. PET-MAD's energies favour large dipoles more than r²SCAN's do, so it probably exaggerates differences between layers. The slab's free faces can set its gap. The melt's height is fixed by an assumed volume for each oxide, which the added thickness mostly repeats.", "note": "This is one small glass. Its step scatters from glass to glass by 0.6 to 1.2 V, depending on the layer, so only the mean of many is a prediction. A state's shares are as the DFT code divides it among the atoms, and another division would give other shares.", "zero_of_the_shifts": "The blank only adds HfO₂ to HfO₂, which should shift nothing, yet its vacuum step lies 0.26 ± 0.05 V from that of the stack with no layer, for an unknown cause. So the zero of these shifts is unsure by about that much, and those from the blank were mostly more negative than the measured ones.", "threshold_shift_of_all_cells_V": {"mean": -0.515, "standard_error": 0.074, "cells": 128, "mean_from_the_stack_with_no_layer": -0.25}, "r2SCAN": {"vacuum_step_hafnia_less_silica_eV": 0.482, "slab_gap_eV": 3.338, "highest_filled_state_shares": {"Si": 0.02, "O": 0.93, "Hf": 0.04, "P": 0.0, "La": 0.0}, "lowest_empty_state_shares": {"Si": 0.32, "O": 0.63, "Hf": 0.01, "P": 0.0, "La": 0.04}, "threshold_shift_V": -1.878, "largest_force_left_eV_per_angstrom": 0.072, "dopants": {"La": {"effective_coordination_number": 5.61, "oxygen_bond_angstrom": 2.44, "share_of_its_oxygens_on_Si": 0.45, "share_of_its_oxygens_on_Hf": 0.66}, "P": {"effective_coordination_number": 3.94, "oxygen_bond_angstrom": 1.547, "share_of_its_oxygens_on_Si": 0.25, "share_of_its_oxygens_on_Hf": 0.5}}, "Si_O_Si_bridges": 37, "oxygens_on_one_Si": 21, "O_O_bonds": 0}, "structure_from_the_learned_potentials": {"cell_angstrom": [10.5, 10.5, 29.0], "elements": "Si O O Si O O O O O O O O O O Si O O O O Si O Si O Si O O O Si O O Si O Si Si O O O O O Si O O Si Si Si Si Si O O O O O O Si Si O O O Si Si Si Si O O O O O O Si Si O O O O Hf O O Hf Hf O O Hf O O O O O Hf Hf O O Hf Hf O O Hf O O O O O Hf O O O Hf Hf Hf O O Hf O O O Hf O O O O O O O O Hf O Hf Hf Hf Hf O O O O O O O O Hf Hf Hf Hf O O O P O La La La O O O O O La O La P O O O O O La O O", "tags": "1001111100110100100000001010110110011001000101000001100100111100111110012212212222211111122211212111212122211212122211221122112121112212122211111111111111111111111111", "positions_angstrom": [[5.081, 4.399, 9.451], [6.033, 1.217, 6.239], [3.886, 8.082, 8.555], [4.145, 2.96, 17.543], [9.258, 10.114, 12.675], [0.109, 5.421, 9.47], [10.278, 0.848, 9.364], [3.55, 4.359, 9.984], [4.447, 2.524, 7.966], [1.002, 2.716, 5.202], [5.055, 10.038, 15.09], [3.178, 1.801, 10.082], [8.086, 0.843, 7.925], [1.505, 7.685, 9.707], [3.244, 1.565, 8.496], [6.092, 9.52, 7.771], [2.518, 0.147, 14.509], [9.304, 9.105, 7.974], [6.905, 5.936, 5.968], [1.547, 9.244, 5.806], [5.449, 5.414, 8.218], [9.769, 4.477, 8.435], [0.288, 3.91, 7.335], [2.596, 6.413, 5.929], [6.229, 0.606, 17.751], [10.462, 9.365, 5.527], [8.182, 10.084, 10.254], [6.982, 0.121, 6.942], [6.978, 5.826, 12.557], [6.213, 3.901, 10.366], [2.14, 1.703, 5.817], [9.626, 7.374, 10.898], [5.499, 6.081, 13.14], [4.805, 9.402, 8.742], [7.857, 9.764, 5.873], [9.115, 3.26, 9.26], [4.517, 4.819, 13.123], [8.753, 5.523, 7.745], [1.642, 5.239, 5.331], [10.218, 2.333, 10.043], [5.622, 3.816, 6.067], [9.032, 7.354, 5.91], [8.516, 5.862, 6.181], [4.108, 0.346, 14.085], [4.952, 2.414, 6.415], [7.927, 10.489, 11.832], [9.152, 8.893, 6.339], [4.192, 6.049, 5.91], [2.104, 0.169, 5.265], [2.278, 7.878, 5.224], [9.487, 4.816, 5.32], [1.133, 3.117, 9.936], [2.121, 5.619, 14.16], [5.515, 5.344, 6.582], [2.284, 7.912, 8.306], [5.192, 9.291, 10.322], [2.138, 6.531, 7.484], [2.01, 1.713, 7.453], [9.001, 10.421, 8.913], [0.457, 6.656, 10.436], [9.102, 1.154, 15.495], [2.569, 3.196, 10.695], [3.814, 0.082, 8.333], [1.738, 9.137, 7.41], [9.137, 2.237, 16.686], [9.786, 2.321, 11.58], [10.195, 5.072, 13.62], [4.281, 10.124, 12.607], [5.257, 9.036, 11.928], [0.465, 4.179, 5.745], [3.65, 2.209, 5.468], [6.844, 9.269, 12.304], [7.298, 10.249, 23.731], [2.05, 3.238, 23.749], [4.894, 8.652, 19.544], [2.05, 10.242, 23.736], [4.493, 6.734, 23.798], [1.667, 8.584, 19.396], [5.922, 3.238, 22.257], [9.737, 3.241, 23.795], [7.297, 3.245, 23.725], [0.677, 10.243, 22.265], [9.739, 6.745, 23.788], [7.903, 7.193, 15.196], [3.286, 10.076, 19.539], [0.734, 2.903, 20.117], [6.114, 10.174, 20.164], [6.781, 1.673, 19.344], [6.711, 4.963, 19.226], [2.05, 6.745, 23.747], [4.493, 3.232, 23.792], [0.679, 3.244, 22.274], [2.87, 5.289, 19.71], [8.09, 3.337, 19.086], [10.062, 4.992, 21.979], [6.44, 9.72, 16.545], [2.086, 8.49, 21.785], [3.333, 7.364, 19.618], [1.262, 3.08, 14.931], [5.714, 3.059, 17.866], [7.334, 8.492, 21.78], [10.026, 4.026, 15.677], [10.06, 8.494, 21.973], [1.003, 1.237, 18.041], [2.089, 4.995, 21.792], [8.592, 8.493, 23.362], [3.342, 1.485, 23.37], [9.794, 2.316, 18.744], [2.036, 5.696, 18.003], [7.336, 5.0, 21.776], [2.221, 1.389, 19.668], [4.493, 10.235, 23.795], [0.787, 10.229, 20.177], [9.739, 10.243, 23.788], [8.589, 1.493, 23.359], [7.333, 1.493, 21.773], [1.985, 9.063, 17.278], [6.11, 7.011, 20.083], [10.061, 1.496, 21.975], [4.806, 1.486, 21.973], [8.534, 6.04, 19.154], [10.408, 8.025, 18.39], [4.811, 4.989, 21.982], [3.342, 8.484, 23.371], [8.616, 0.75, 19.22], [10.369, 5.88, 18.42], [8.589, 4.992, 23.362], [3.179, 3.676, 14.229], [5.923, 10.238, 22.262], [5.906, 3.333, 20.266], [9.199, 2.251, 14.256], [7.974, 8.726, 17.446], [2.086, 1.497, 21.785], [4.809, 8.486, 21.98], [0.958, 6.59, 20.15], [7.299, 6.744, 23.741], [3.211, 3.154, 18.983], [0.68, 6.743, 22.27], [5.928, 6.739, 22.268], [3.345, 4.986, 23.375], [2.006, 0.354, 16.512], [0.071, 0.33, 15.507], [5.142, 8.408, 17.591], [3.78, 3.969, 16.24], [7.144, 5.921, 15.623], [1.214, 6.068, 11.833], [7.745, 3.444, 12.354], [3.989, 6.43, 16.864], [0.639, 1.282, 13.236], [4.633, 5.342, 18.753], [0.389, 7.459, 13.795], [10.453, 3.984, 17.67], [2.369, 3.124, 12.277], [4.229, 1.97, 14.044], [8.398, 8.68, 19.642], [3.535, 1.472, 17.138], [9.864, 8.385, 16.168], [0.876, 6.055, 13.392], [6.658, 5.815, 17.061], [5.738, 6.183, 14.839], [7.889, 4.659, 15.158], [10.143, 6.033, 16.363], [4.953, 7.512, 12.502], [8.618, 7.624, 12.806], [8.02, 10.491, 15.414], [7.16, 1.363, 12.044]]}, "structure_after_r2SCAN": {"cell_angstrom": [10.5, 10.5, 29.0], "elements": "Si O O Si O O O O O O O O O O Si O O O O Si O Si O Si O O O Si O O Si O Si Si O O O O O Si O O Si Si Si Si Si O O O O O O Si Si O O O Si Si Si Si O O O O O O Si Si O O O O Hf O O Hf Hf O O Hf O O O O O Hf Hf O O Hf Hf O O Hf O O O O O Hf O O O Hf Hf Hf O O Hf O O O Hf O O O O O O O O Hf O Hf Hf Hf Hf O O O O O O O O Hf Hf Hf Hf O O O P O La La La O O O O O La O La P O O O O O La O O", "tags": "1001111100110100100000001010110110011001000101000001100100111100111110012212212222211111122211212111212122211212122211221122112121112212122211111111111111111111111111", "positions_angstrom": [[5.009, 4.404, 9.429], [6.033, 1.217, 6.239], [3.886, 8.082, 8.555], [4.039, 3.198, 17.344], [9.17, 10.197, 12.618], [0.118, 5.403, 9.47], [10.23, 0.822, 9.388], [3.457, 4.383, 9.888], [4.447, 2.524, 7.966], [1.002, 2.716, 5.202], [4.907, 10.178, 14.901], [3.146, 1.832, 10.07], [8.086, 0.843, 7.925], [1.475, 7.722, 9.675], [3.244, 1.565, 8.496], [6.092, 9.52, 7.771], [2.385, 0.34, 14.326], [9.304, 9.105, 7.974], [6.905, 5.936, 5.968], [1.547, 9.244, 5.806], [5.449, 5.414, 8.218], [9.769, 4.477, 8.435], [0.288, 3.91, 7.335], [2.596, 6.413, 5.929], [6.083, 0.842, 17.539], [10.462, 9.365, 5.527], [8.097, 10.068, 10.237], [6.982, 0.121, 6.942], [6.827, 5.945, 12.389], [6.117, 3.882, 10.352], [2.14, 1.703, 5.817], [9.565, 7.401, 10.751], [5.362, 6.204, 13.011], [4.805, 9.402, 8.742], [7.857, 9.764, 5.873], [9.054, 3.241, 9.152], [4.363, 4.965, 12.956], [8.753, 5.523, 7.745], [1.642, 5.239, 5.331], [10.13, 2.337, 9.988], [5.622, 3.816, 6.067], [9.032, 7.354, 5.91], [8.516, 5.862, 6.181], [3.979, 0.527, 13.924], [4.952, 2.414, 6.415], [7.825, 10.558, 11.802], [9.152, 8.893, 6.339], [4.192, 6.049, 5.91], [2.104, 0.169, 5.265], [2.278, 7.878, 5.224], [9.487, 4.816, 5.32], [1.064, 3.072, 9.847], [2.022, 5.812, 14.12], [5.515, 5.344, 6.582], [2.284, 7.912, 8.306], [5.202, 9.328, 10.295], [2.138, 6.531, 7.484], [2.01, 1.713, 7.453], [8.962, 10.398, 8.929], [0.424, 6.692, 10.384], [8.951, 1.403, 15.348], [2.482, 3.228, 10.62], [3.814, 0.082, 8.333], [1.738, 9.137, 7.41], [9.0, 2.492, 16.527], [9.651, 2.423, 11.496], [10.103, 5.282, 13.487], [4.171, 10.298, 12.45], [5.164, 9.156, 11.905], [0.465, 4.179, 5.745], [3.65, 2.209, 5.468], [6.741, 9.367, 12.324], [7.163, 10.55, 23.498], [1.915, 3.539, 23.516], [4.769, 8.921, 19.333], [1.915, 10.544, 23.504], [4.359, 7.036, 23.565], [1.541, 8.863, 19.193], [5.788, 3.539, 22.024], [9.603, 3.543, 23.562], [7.163, 3.546, 23.492], [0.542, 10.544, 22.032], [9.604, 7.046, 23.556], [7.765, 7.38, 14.988], [3.148, 10.356, 19.321], [0.624, 3.21, 19.903], [5.974, 10.471, 19.938], [6.636, 1.962, 19.11], [6.606, 5.269, 19.048], [1.915, 7.046, 23.514], [4.359, 3.534, 23.56], [0.545, 3.545, 22.041], [2.765, 5.543, 19.502], [7.969, 3.616, 18.894], [9.928, 5.294, 21.746], [6.308, 9.956, 16.351], [1.951, 8.792, 21.552], [3.207, 7.639, 19.374], [1.157, 3.24, 14.803], [5.607, 3.277, 17.64], [7.2, 8.793, 21.547], [9.915, 4.26, 15.529], [9.926, 8.795, 21.74], [0.876, 1.532, 17.839], [1.954, 5.296, 21.559], [8.458, 8.794, 23.129], [3.207, 1.786, 23.137], [9.664, 2.59, 18.579], [1.916, 5.926, 17.801], [7.201, 5.302, 21.543], [2.105, 1.665, 19.462], [4.358, 10.536, 23.562], [0.639, 10.52, 19.942], [9.604, 10.544, 23.555], [8.454, 1.794, 23.126], [7.198, 1.795, 21.54], [1.851, 9.334, 17.078], [5.975, 7.294, 19.864], [9.927, 1.797, 21.742], [4.671, 1.787, 21.741], [8.428, 6.323, 18.976], [10.286, 8.294, 18.183], [4.677, 5.29, 21.75], [3.207, 8.786, 23.138], [8.472, 1.02, 18.996], [10.239, 6.155, 18.239], [8.455, 5.294, 23.129], [3.062, 3.832, 14.12], [5.789, 10.54, 22.03], [5.767, 3.629, 20.035], [9.073, 2.481, 14.101], [7.857, 8.98, 17.222], [1.951, 1.799, 21.552], [4.675, 8.788, 21.747], [0.835, 6.874, 19.926], [7.164, 7.045, 23.508], [3.109, 3.408, 18.767], [0.545, 7.045, 22.038], [5.794, 7.04, 22.035], [3.21, 5.287, 23.142], [1.864, 0.628, 16.338], [-0.086, 0.57, 15.362], [5.029, 8.643, 17.388], [3.675, 4.207, 16.055], [7.033, 6.107, 15.458], [1.205, 6.186, 11.77], [7.592, 3.517, 12.339], [3.827, 6.709, 16.668], [0.522, 1.417, 13.119], [4.514, 5.608, 18.532], [0.319, 7.66, 13.636], [10.319, 4.253, 17.501], [2.235, 3.223, 12.187], [4.143, 2.142, 13.898], [8.305, 9.05, 19.433], [3.411, 1.724, 16.918], [9.738, 8.624, 15.972], [0.808, 6.242, 13.308], [6.595, 6.037, 16.901], [5.617, 6.305, 14.692], [7.775, 4.846, 14.982], [10.001, 6.275, 16.169], [4.796, 7.652, 12.45], [8.521, 7.677, 12.644], [7.846, 10.778, 15.215], [7.052, 1.431, 11.928]]}, "run_times": ["melt and quench of 2 cells with the learned potential PET-MAD, 64 runs (166 atoms): 2,518 to 6,995 s each on 4 vCPUs (AMD EPYC, Intel Xeon).", "r²SCAN relaxation, 128 runs (166 atoms): 120 to 967 s each on 16 vCPUs (AMD EPYC, Intel Xeon).", "HSE06 single point, 4 runs (166 atoms): 465 to 1,938 s each on 16 vCPUs (AMD EPYC, Intel Xeon)."]}